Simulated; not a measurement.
{"material": "amorphous SiO₂/largely crystalline HfO₂ with an oxide layer of Po", "family": "dipole layers between amorphous silica and largely crystalline hafnia", "design": {"dopant": "Po", "codopant": null, "share": 50}, "added_cations_1e14_per_cm2": {"Po": 7.26}, "method": "Learned potentials made this structure. NEP89 quenched the two films, and PET-MAD relaxed them, and then, with every mass set to 25 u, melted the middle of the stack at 5000 K, held it at 3200 K for 4.5 ps, cooled it to 1400 K in 9 ps and then to 100 K, and relaxed it. r²SCAN at 500 eV (PAW, Γ point, dipole correction) then relaxed it for up to 12 steps, towards 0.12 eV/Å. Atoms tagged 0 stayed where the potentials put them, and those tagged 2 moved as one body. The undoped stacks' and crystalline oxides' values were calculated beforehand in the DFT code, with the same PAW files. A threshold shift is the vacuum step of a blank, which is the same stack with a layer of HfO₂, less this stack's.", "check_against_measurements": "This method missed its check: for six elements, differences between mean shifts were 0.32 V off, where 0.25 was allowed and predicting no change gives 0.44. That supports a large change's direction, and not its size. The other quantities are unchecked. No measured shift was compared for Po.", "limits": "There is no silicon channel, gate metal or fixed charge, and the layer was put at the interface by hand. The potentials have no explicit long-range electrostatics. PET-MAD's energies favour large dipoles more than r²SCAN's do, so it probably exaggerates differences between layers. The slab's free faces can set its gap. The melt's height is fixed by an assumed volume for each oxide, which the added thickness mostly repeats.", "note": "This is one small glass. Its step scatters from glass to glass by 0.6 to 1.2 V, depending on the layer, so only the mean of many is a prediction. A state's shares are as the DFT code divides it among the atoms, and another division would give other shares.", "zero_of_the_shifts": "The blank only adds HfO₂ to HfO₂, which should shift nothing, yet its vacuum step lies 0.26 ± 0.05 V from that of the stack with no layer, for an unknown cause. So the zero of these shifts is unsure by about that much, and those from the blank were mostly more negative than the measured ones.", "threshold_shift_of_all_cells_V": {"mean": -0.785, "standard_error": 0.059, "cells": 126, "mean_from_the_stack_with_no_layer": -0.517}, "r2SCAN": {"vacuum_step_hafnia_less_silica_eV": -1.472, "slab_gap_eV": 3.289, "highest_filled_state_shares": {"Si": 0.0, "O": 0.93, "Hf": 0.03, "Po": 0.03}, "lowest_empty_state_shares": {"Si": 0.02, "O": 0.48, "Hf": 0.02, "Po": 0.48}, "threshold_shift_V": -0.611, "largest_force_left_eV_per_angstrom": 0.061, "dopants": {"Po": {"effective_coordination_number": 3.97, "oxygen_bond_angstrom": 2.099, "share_of_its_oxygens_on_Si": 0.4, "share_of_its_oxygens_on_Hf": 0.57}}, "Si_O_Si_bridges": 39, "oxygens_on_one_Si": 18, "O_O_bonds": 0}, "structure_from_the_learned_potentials": {"cell_angstrom": [10.5, 10.5, 30.0], "elements": "Si Si Si O O Si O Si O O O O O Si O Si O Si O O O Si O O Si O O O O O Si Si Si O Si Si O Si O O O O Si O Si O O O O O Si Si O O O Si Si O O O Si O O Si O O O O O O O O Hf O O O Hf O O O O O O O O O O O Hf Hf O O O O Hf O Hf Hf Hf Hf Hf O O O O Hf O Hf O Hf Hf O O O O Hf O O Hf O Hf Hf Hf O O Hf Hf O Hf Hf O O O O Hf O O O O O O O O O O O O O O Po Po Po O O O O Po Po O Po O O O O O Po Po O", "tags": "100000100111101010100010000011111100110000011010001111111110111101101000122212212212222111111221112121211212122211211122211221112212212111221221111111111111111111111111", "positions_angstrom": [[3.634, 6.151, 12.091], [4.351, 6.326, 8.992], [2.448, 8.462, 8.144], [2.838, 4.144, 6.304], [7.627, 9.33, 5.446], [5.653, 1.527, 7.893], [5.313, 0.539, 9.112], [7.677, 0.293, 6.14], [6.146, 0.677, 6.574], [8.344, 4.968, 12.241], [1.916, 7.98, 16.665], [3.805, 6.213, 10.49], [6.617, 1.618, 16.521], [7.079, 5.138, 6.246], [9.919, 8.23, 10.596], [1.261, 4.443, 6.553], [0.713, 2.941, 10.337], [0.442, 7.311, 6.494], [8.05, 3.075, 14.51], [1.574, 8.473, 6.76], [0.241, 3.421, 5.752], [9.214, 2.897, 6.068], [9.899, 1.007, 16.974], [8.537, 1.519, 5.409], [8.112, 7.9, 6.076], [5.745, 7.101, 8.834], [7.882, 7.853, 7.697], [10.353, 6.924, 7.945], [9.067, 4.142, 9.784], [4.033, 9.348, 10.952], [0.24, 7.266, 9.554], [4.583, 9.016, 12.428], [6.698, 2.843, 17.552], [0.468, 5.788, 10.217], [7.291, 6.694, 8.686], [4.309, 4.074, 6.982], [0.451, 2.526, 14.709], [7.534, 9.528, 13.154], [3.362, 9.729, 8.492], [4.557, 2.524, 7.294], [8.149, 4.062, 5.684], [8.451, 0.153, 7.558], [8.473, 1.536, 8.426], [1.532, 8.225, 9.444], [3.933, 0.038, 9.832], [7.405, 5.312, 7.838], [6.147, 9.408, 12.361], [3.285, 7.091, 8.058], [7.002, 2.208, 8.496], [9.685, 7.836, 5.642], [8.556, 7.212, 14.994], [7.946, 4.903, 10.692], [7.97, 6.449, 10.111], [3.795, 9.782, 13.64], [8.787, 9.888, 12.231], [10.261, 9.375, 11.721], [3.712, 0.226, 14.985], [9.085, 1.316, 9.885], [5.946, 2.312, 12.461], [4.376, 4.826, 8.416], [10.252, 1.733, 10.935], [2.071, 6.344, 12.504], [3.422, 1.38, 10.552], [0.18, 4.301, 9.58], [0.984, 4.418, 8.173], [2.174, 0.436, 15.505], [4.464, 1.616, 14.725], [9.368, 2.627, 7.666], [4.434, 7.419, 12.739], [7.318, 6.586, 5.511], [1.026, 5.926, 5.916], [5.529, 4.662, 6.056], [1.513, 9.84, 20.534], [3.9, 6.314, 22.768], [6.387, 1.067, 24.527], [3.9, 9.813, 22.77], [6.791, 2.846, 20.523], [6.429, 6.314, 22.57], [1.182, 6.31, 22.591], [5.322, 4.497, 20.892], [6.386, 4.565, 24.525], [3.587, 1.06, 24.588], [5.553, 2.697, 18.782], [8.827, 8.061, 24.591], [1.141, 4.56, 24.548], [6.387, 8.07, 24.52], [9.156, 2.807, 22.776], [0.225, 6.269, 19.164], [6.668, 9.751, 20.402], [4.01, 1.075, 19.322], [5.778, 7.779, 16.867], [2.643, 1.07, 20.819], [6.418, 4.195, 16.779], [6.429, 9.82, 22.566], [2.438, 6.311, 24.171], [10.389, 4.644, 17.181], [1.644, 6.46, 20.576], [9.579, 4.553, 19.116], [10.274, 1.058, 23.071], [9.448, 1.06, 19.082], [7.68, 9.812, 24.155], [2.599, 4.6, 20.618], [1.183, 9.812, 22.59], [0.147, 9.905, 19.005], [3.345, 4.774, 17.15], [2.438, 2.809, 24.17], [5.513, 8.061, 20.892], [10.271, 4.558, 23.073], [2.961, 2.747, 18.944], [7.679, 6.311, 24.158], [2.438, 9.811, 24.171], [9.156, 9.809, 22.774], [0.03, 8.132, 20.886], [5.316, 1.03, 20.891], [6.431, 2.81, 22.568], [1.49, 2.826, 20.521], [1.615, 5.188, 14.83], [7.87, 1.1, 20.496], [7.679, 2.808, 24.157], [3.587, 8.061, 24.587], [5.018, 4.563, 23.052], [6.418, 1.964, 14.368], [6.653, 6.254, 20.412], [1.184, 2.805, 22.589], [3.902, 2.812, 22.772], [6.92, 6.12, 17.021], [3.96, 4.659, 19.061], [0.058, 1.074, 20.919], [5.017, 8.065, 23.049], [5.019, 1.063, 23.051], [4.446, 9.964, 16.243], [1.142, 8.062, 24.548], [8.825, 4.558, 24.589], [10.029, 6.778, 14.46], [10.272, 8.061, 23.073], [3.006, 6.477, 19.042], [8.052, 2.845, 18.512], [7.824, 8.158, 13.922], [1.143, 1.062, 24.548], [8.829, 1.057, 24.59], [5.521, 10.113, 18.676], [9.157, 6.31, 22.779], [3.586, 4.562, 24.586], [7.902, 8.007, 20.378], [5.611, 5.883, 18.746], [0.642, 8.843, 12.973], [7.304, 0.202, 14.272], [9.604, 2.313, 12.313], [0.127, 2.75, 19.025], [0.144, 0.619, 15.188], [4.79, 3.217, 11.13], [1.49, 7.266, 14.272], [0.465, 0.289, 11.224], [7.903, 4.514, 20.553], [8.15, 6.07, 18.602], [6.455, 4.332, 10.474], [9.489, 8.065, 18.985], [9.548, 3.953, 13.579], [8.009, 9.908, 18.629], [1.618, 3.938, 16.407], [2.795, 10.032, 18.808], [0.068, 4.451, 20.942], [8.416, 7.906, 16.475], [7.751, 5.839, 15.195], [2.548, 8.202, 20.844], [3.465, 8.212, 17.827], [6.592, 9.708, 16.856], [4.215, 4.689, 12.549]]}, "structure_after_r2SCAN": {"cell_angstrom": [10.5, 10.5, 30.0], "elements": "Si Si Si O O Si O Si O O O O O Si O Si O Si O O O Si O O Si O O O O O Si Si Si O Si Si O Si O O O O Si O Si O O O O O Si Si O O O Si Si O O O Si O O Si O O O O O O O O Hf O O O Hf O O O O O O O O O O O Hf Hf O O O O Hf O Hf Hf Hf Hf Hf O O O O Hf O Hf O Hf Hf O O O O Hf O O Hf O Hf Hf Hf O O Hf Hf O Hf Hf O O O O Hf O O O O O O O O O O O O O O Po Po Po O O O O Po Po O Po O O O O O Po Po O", "tags": "100000100111101010100010000011111100110000011010001111111110111101101000122212212212222111111221112121211212122211211122211221112212212111221221111111111111111111111111", "positions_angstrom": [[3.571, 5.972, 12.03], [4.351, 6.326, 8.992], [2.448, 8.462, 8.144], [2.838, 4.144, 6.304], [7.627, 9.33, 5.446], [5.653, 1.527, 7.893], [5.279, 0.601, 9.155], [7.677, 0.293, 6.14], [6.146, 0.677, 6.574], [8.493, 4.967, 12.253], [2.222, 7.558, 16.538], [3.78, 6.17, 10.461], [6.745, 1.209, 16.453], [7.079, 5.138, 6.246], [9.926, 8.2, 10.596], [1.261, 4.443, 6.553], [0.719, 2.91, 10.311], [0.442, 7.311, 6.494], [7.96, 2.767, 14.368], [1.574, 8.473, 6.76], [0.241, 3.421, 5.752], [9.214, 2.897, 6.068], [9.935, 0.5, 16.774], [8.537, 1.519, 5.409], [8.112, 7.9, 6.076], [5.745, 7.101, 8.834], [7.882, 7.853, 7.697], [10.353, 6.924, 7.945], [9.077, 4.135, 9.775], [4.082, 9.259, 10.911], [0.253, 7.248, 9.548], [4.647, 8.802, 12.348], [6.931, 2.464, 17.437], [0.481, 5.774, 10.211], [7.291, 6.694, 8.686], [4.309, 4.074, 6.982], [0.496, 2.323, 14.707], [7.553, 9.255, 13.081], [3.362, 9.729, 8.492], [4.557, 2.524, 7.294], [8.149, 4.062, 5.684], [8.451, 0.153, 7.558], [8.473, 1.536, 8.426], [1.537, 8.222, 9.445], [3.914, 0.002, 9.851], [7.405, 5.312, 7.838], [6.247, 8.987, 12.197], [3.285, 7.091, 8.058], [7.002, 2.208, 8.496], [9.685, 7.836, 5.642], [8.726, 6.95, 14.889], [7.988, 4.886, 10.724], [7.944, 6.426, 10.123], [3.98, 9.634, 13.573], [8.826, 9.801, 12.287], [10.306, 9.32, 11.733], [3.767, -0.076, 14.999], [9.086, 1.292, 9.88], [5.769, 2.081, 12.478], [4.376, 4.826, 8.416], [10.264, 1.702, 10.923], [2.023, 6.185, 12.44], [3.356, 1.298, 10.608], [0.188, 4.285, 9.579], [0.984, 4.418, 8.173], [2.176, -0.019, 15.389], [4.401, 1.403, 14.893], [9.368, 2.627, 7.666], [4.366, 7.229, 12.73], [7.318, 6.586, 5.511], [1.026, 5.926, 5.916], [5.529, 4.662, 6.056], [1.78, 9.44, 20.371], [4.251, 5.895, 22.625], [6.738, 0.649, 24.384], [4.251, 9.395, 22.627], [7.104, 2.443, 20.395], [6.781, 5.896, 22.427], [1.534, 5.891, 22.448], [5.644, 4.092, 20.754], [6.737, 4.147, 24.382], [3.939, 0.642, 24.445], [5.821, 2.337, 18.683], [9.178, 7.643, 24.448], [1.493, 4.142, 24.404], [6.738, 7.652, 24.377], [9.508, 2.388, 22.633], [0.476, 5.875, 19.03], [6.947, 9.331, 20.264], [4.274, 0.677, 19.212], [5.952, 7.413, 16.768], [2.95, 0.657, 20.714], [6.66, 3.805, 16.633], [6.78, 9.402, 22.423], [2.79, 5.893, 24.028], [10.774, 4.243, 17.041], [1.935, 6.043, 20.408], [9.891, 4.135, 18.932], [10.625, 0.64, 22.928], [9.707, 0.636, 18.9], [8.031, 9.394, 24.012], [2.892, 4.181, 20.482], [1.535, 9.394, 22.447], [0.381, 9.484, 18.852], [3.731, 4.306, 16.993], [2.79, 2.391, 24.027], [5.814, 7.65, 20.743], [10.622, 4.14, 22.93], [3.221, 2.33, 18.802], [8.031, 5.893, 24.014], [2.79, 9.393, 24.028], [9.507, 9.391, 22.631], [0.341, 7.725, 20.747], [5.639, 0.622, 20.755], [6.782, 2.392, 22.425], [1.768, 2.402, 20.368], [1.947, 5.077, 14.78], [8.176, 0.694, 20.327], [8.03, 2.39, 24.014], [3.938, 7.643, 24.444], [5.369, 4.145, 22.908], [6.331, 1.672, 14.348], [6.966, 5.843, 20.289], [1.535, 2.387, 22.446], [4.253, 2.394, 22.629], [7.112, 5.744, 16.913], [4.246, 4.233, 18.929], [0.368, 0.664, 20.766], [5.368, 7.646, 22.906], [5.37, 0.645, 22.908], [4.567, 9.596, 16.166], [1.494, 7.644, 24.405], [9.177, 4.14, 24.446], [10.225, 6.591, 14.412], [10.624, 7.643, 22.93], [3.257, 6.018, 18.837], [8.315, 2.455, 18.33], [7.95, 7.909, 13.862], [1.494, 0.644, 24.405], [9.18, 0.639, 24.446], [5.743, 9.706, 18.572], [9.508, 5.892, 22.636], [3.937, 4.144, 24.443], [8.207, 7.575, 20.233], [5.892, 5.505, 18.628], [0.689, 8.794, 12.986], [7.116, -0.134, 14.198], [9.626, 2.278, 12.297], [0.394, 2.306, 18.852], [0.208, 0.388, 14.964], [4.832, 3.063, 11.05], [1.658, 7.109, 14.242], [0.464, 0.252, 11.23], [8.219, 4.111, 20.389], [8.436, 5.651, 18.385], [6.514, 4.25, 10.622], [9.76, 7.641, 18.835], [9.455, 3.813, 13.648], [8.212, 9.459, 18.468], [1.987, 3.641, 16.159], [3.025, 9.695, 18.636], [0.372, 4.022, 20.77], [8.546, 7.588, 16.379], [8.005, 5.509, 15.043], [2.86, 7.803, 20.558], [3.721, 7.836, 17.762], [6.779, 9.351, 16.757], [4.102, 4.47, 12.402]]}, "run_times": ["melt and quench of 2 cells with the learned potential PET-MAD, 64 runs (168 atoms): 2,073 to 5,626 s each on 4 vCPUs (AMD EPYC, Intel Xeon).", "r²SCAN relaxation, 128 runs (168 atoms): 518 to 2,267 s each on 16 vCPUs (AMD EPYC, Intel Xeon).", "HSE06 single point, 4 runs (168 atoms): 678 to 897 s each on 16 vCPUs (AMD EPYC)."]}